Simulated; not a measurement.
{"material": "amorphous Sc₂O₃", "defect": "Cl in place of O", "method": "These results are calculated by density functional theory, in the hybrid HSE06 unless a key names another functional. The film is modelled by 6 periodic cells, with no surface, which were chosen from 11 for a low energy and a wide gap. First the learned potential PET-MAD-S 1.6 quenched them from the melt at about 300 K/ps, with springs to keep hot anions from pairing. r²SCAN then aged each by keeping whichever of over 100 local disturbances lowered it, and r²SCAN+rVV10 relaxed it to zero stress. Plain r²SCAN then relaxed its atoms once more. Each site is a random O atom of a cell. The film only relaxes about the defect, and isn't melted or annealed with it, so an impurity that was there during growth may be bonded otherwise. Our plane-wave PAW DFT code relaxed each charge at fixed volume and spin, first in r²SCAN (500 eV) from distorted starts and from the neighbouring charges' structures, and then in HSE06 (450 eV) from the best of those, at Γ. Spin–orbit coupling and zero-point motion are left out. Charged cells have Kumagai and Oba's correction, and vertical levels that of Gake et al., both in our own code, with the film's dielectric constants from perturbation theory in r²SCAN, at Γ in one to three of its cells.", "known_error": "In our tests, mostly on vacancies, H and main-group guests in oxides and nitrides, a site's thermodynamic level in HSE06 moved by 0.05 eV in VASP at the same structures (root mean square), by 0.2 in a cell four times as large, and by 0.2 with 60% more starts, which moved a mean of six sites by 0.1. Most hardly moved, and a few by 1 eV or more. Those starts moved HSE06's vertical levels by 0.4 eV, and formation energies in both HSE06 and r²SCAN by 0.2, apart from two sites in Si₃N₄. Where we compared them, HSE06's gaps of such cells lay from about 1.5 eV under measured ones (SiO₂ and AlN) to about 1 over (Nb₂O₅), so whether a level near an edge is in a real film's gap isn't settled.", "check_against_measurements": "In HSE06, eleven vertical levels in amorphous oxides were 0.9 eV from measured absorption, photoemission and detrapping energies (root mean square), which misses our bar of 0.6, though an absorption also has the attraction that these leave out. The error in a change was 1.2 eV, against 2.1 for predicting none. HSE06's thermodynamic levels in two silicate glasses failed against redox potentials in melts: under 80% of pairs were in order, and changes were worse than predicting none. A melt compensates each charge and these cells don't, and the errors follow the defect's charge, by about 1 eV for each unit.", "definitions": "A level is the Fermi level at which two relaxed charges are equal in energy, whatever barrier lies between them. A vertical level keeps the atoms of its first charge, and has no attraction between electron and hole. Each method's edges are its own highest filled and lowest empty levels of the same cell with nothing added. They can be tail states, and they and the film's own traps can lie on the miscoordinated atoms that a fast quench leaves. U is the level at which a charge gains an electron less that at which it loses one. It is given only at sites where every carrier is on or beside the defect, so its mean needn't be the difference of the mean levels. A carrier counts as spread if under about half of it lies in a sphere of 15 atoms' volume. So small a cell can't hold a shallow, hydrogen-like state. A state with no unpaired electron is spin-restricted. Each method has its own state of each charge, which is the lowest that it found, except that one with a spread carrier has to be 0.7 eV lower to count, and one with a carrier trapped elsewhere 0.5 eV. Charges that weren't tried can be lower, as the film itself can trap further carriers. A bond is any contact within 0.45 Å of the covalent radii's sum that no third atom bridges at over 80°. Formation energies have the Fermi level at the method's own valence edge, and exchange atoms with Cl₂ molecules and O₂ molecules. They leave out what the glass itself gained, where undoing the defect shows a gain. An atom's spin or share is that in its Voronoi cell.", "charges_tried": ["+1", "0", "−1"], "site": "6 of 6", "place_angstrom": [0.77, 2.86, 8.81], "bonds_of_the_O_that_was_there_in_r2scan": "Sc at 2.02, Sc at 2.05, Sc at 2.12, Sc at 2.20 Å", "the_host_cells_atoms_by_number_of_bonds_in_r2scan": {"O": {"3": 11, "4": 47, "5": 5}, "Sc": {"5": 11, "6": 26, "7": 5}}, "structure_before_relaxing_made_from_the_r2scan_host": {"lattice_angstrom": [[10.749, 0.004, 0.119], [0.006, 10.828, -0.389], [0.119, -0.389, 11.073]], "positions_angstrom": {"O1": [7.87, 3.09, 1.65], "O2": [8.05, 6.37, 4.39], "O3": [10.41, 5.9, 5.78], "O4": [9.61, 8.1, 2.52], "O5": [0.47, 0.42, 10.65], "O6": [5.82, 0.09, 9.94], "O7": [10.68, 8.54, 6.09], "O8": [8.49, 8.98, 4.66], "O9": [9.65, 0.44, 4.93], "O10": [7.33, 9.63, 2.13], "O11": [8.49, 6.71, 7.61], "O12": [3.04, 10.02, 10.82], "O13": [5.06, 10.69, 5.31], "O14": [1.41, 7.15, 3.74], "O15": [2.46, 1.36, 5.03], "O16": [10.0, 0.78, 2.23], "O17": [8.26, 1.19, 7.16], "O18": [8.86, 2.32, 9.85], "O19": [8.72, 3.81, 4.57], "O20": [0.76, 10.02, 3.03], "O21": [8.19, 4.95, 10.36], "O22": [0.47, 8.38, 8.57], "O23": [3.87, 9.91, 2.3], "O24": [2.87, 8.77, 5.28], "O25": [8.31, 9.67, 8.05], "O26": [4.74, 6.94, 1.35], "O27": [3.66, 5.22, 3.93], "O28": [5.63, 8.47, 4.0], "O29": [10.45, 9.1, -0.01], "O30": [10.24, 5.45, 3.1], "O31": [7.9, 7.93, 10.43], "O32": [3.59, 4.81, 8.78], "O33": [10.65, 6.36, 0.24], "O34": [5.71, 0.81, 1.76], "O35": [5.37, 4.53, 0.22], "O36": [4.52, 6.53, 6.08], "O37": [5.31, 8.5, 7.76], "O38": [2.96, -0.4, 8.24], "O39": [6.33, 2.83, 9.13], "O40": [6.06, 6.21, 9.04], "O41": [3.1, 2.01, 10.81], "O42": [4.62, 3.0, 5.43], "O43": [2.4, 5.02, 1.35], "O44": [8.42, 0.02, 10.83], "O45": [0.68, 5.55, 8.78], "O46": [0.11, 0.12, 7.93], "O47": [1.96, 4.44, 5.77], "O48": [3.23, 2.32, 8.07], "O49": [1.15, 3.18, 3.33], "O50": [1.83, 8.14, 1.21], "O51": [6.68, 4.62, 6.57], "O52": [9.13, 4.09, 7.77], "O53": [2.13, 7.05, 7.15], "O54": [10.56, 2.51, 5.88], "O55": [5.52, 8.52, 10.67], "O56": [10.68, 3.56, 0.59], "O57": [6.91, 1.3, 4.12], "O58": [7.58, 6.55, 1.63], "O59": [3.23, 7.63, 9.7], "O60": [6.18, 4.54, 3.26], "O61": [4.07, 2.88, 2.43], "O62": [1.91, 1.2, 2.07], "Sc63": [10.06, 7.41, 4.41], "Sc64": [0.09, 4.18, 4.66], "Sc65": [9.51, 1.89, 0.65], "Sc66": [7.46, 0.83, 9.07], "Sc67": [2.32, 8.95, 3.33], "Sc68": [8.28, 4.92, 2.87], "Sc69": [6.18, 2.53, 2.78], "Sc70": [9.14, 7.6, 0.65], "Sc71": [4.33, 9.62, 9.21], "Sc72": [4.37, 3.19, 9.66], "Sc73": [5.67, 10.42, 3.31], "Sc74": [9.24, 10.09, 2.96], "Sc75": [8.39, 1.95, 5.29], "Sc76": [3.9, 1.34, 6.37], "Sc77": [4.17, 6.64, 8.16], "Sc78": [3.02, 3.25, 4.24], "Sc79": [0.97, 10.42, 0.84], "Sc80": [5.35, 4.88, 5.12], "Sc81": [6.25, 6.8, 0.02], "Sc82": [10.0, 2.2, 7.77], "Sc83": [7.33, 7.86, 3.26], "Sc84": [7.17, 3.7, -0.13], "Sc85": [10.22, 4.27, 10.02], "Sc86": [0.98, 6.3, 1.9], "Sc87": [4.82, 8.74, 5.77], "Sc88": [7.22, 7.95, 8.52], "Sc89": [1.62, 9.13, 6.96], "Sc90": [6.76, 10.26, 0.19], "Sc91": [7.28, 4.61, 8.44], "Sc92": [1.68, 3.15, 1.28], "Sc93": [10.01, 9.87, 9.41], "Sc94": [1.87, 1.11, 9.23], "Sc95": [1.27, 7.26, 10.09], "Sc96": [8.44, 5.31, 6.04], "Sc97": [4.36, 5.07, 1.99], "Sc98": [3.74, 8.54, 0.66], "Sc99": [0.73, 1.2, 3.98], "Sc100": [2.01, 4.13, 7.79], "Sc101": [3.73, 1.02, 1.32], "Sc102": [9.27, 10.05, 6.22], "Sc103": [10.61, 6.81, 7.54], "Sc104": [2.6, 6.42, 5.29], "Cl105": [0.77, 2.86, 8.81]}}, "gap_in_hse06_ev": 5.51, "gap_in_r2scan_ev": 4.24, "levels": [{"charges": "+1/0", "above_valence_edge_in_hse06_ev": 4.63, "below_conduction_edge_in_hse06_ev": 0.88, "above_valence_edge_in_r2scan_ev": 3.79, "notes_on_hse06": ["Here a carrier lies mainly on the film's atoms beyond the defect's first neighbours at charge 0, in a trap that the film has anyway or that the defect made."]}, {"charges": "0/−1", "above_valence_edge_in_hse06_ev": 5.05, "below_conduction_edge_in_hse06_ev": 0.46, "above_valence_edge_in_r2scan_ev": 4.14, "notes_on_hse06": ["Here a carrier lies mainly on the film's atoms beyond the defect's first neighbours at charge 0 and −1, in a trap that the film has anyway or that the defect made."]}], "states_in_hse06": [{"charge": "+1", "unpaired_electrons": 0, "lowest_of_the_charges_tried_at_fermi_levels": "below 4.63 eV", "formation_energy_in_hse06_ev": -0.15, "formation_energy_in_r2scan_ev": 0.64, "correction_included_in_hse06_ev": 0.15, "bonds_of_the_added_Cl": "Sc at 2.45, Sc at 2.52, Sc at 2.59, Sc at 2.61 Å", "unpaired_electrons_tried_in_either_method": [0], "starts": {"HSE06": 1, "r²SCAN": 8}, "largest_force_ev_per_angstrom": 0.011, "relaxed_positions_of_atoms_that_moved_over_0.15_angstrom": {"O3": [10.35, 5.94, 5.96], "O6": [6.01, -0.11, 9.8], "O11": [8.21, 6.47, 7.64], "O12": [3.12, 10.2, 10.63], "O16": [9.89, 0.65, 2.09], "O22": [0.64, 8.47, 8.5], "O24": [2.97, 8.66, 5.21], "O25": [8.75, 9.03, 7.91], "O32": [3.46, 4.77, 8.54], "O36": [4.67, 6.49, 6.05], "O38": [3.02, -0.66, 8.22], "O41": [3.19, 2.1, 10.98], "O44": [8.47, 0.03, 10.63], "O45": [0.33, 5.87, 8.75], "O46": [-0.05, 0.15, 7.83], "O47": [1.93, 4.57, 5.62], "O48": [3.73, 1.83, 8.38], "O51": [6.76, 4.33, 6.55], "O53": [2.29, 6.9, 7.11], "Sc66": [7.39, 1.09, 9.1], "Sc71": [4.46, 9.5, 9.17], "Sc79": [0.83, 10.47, 0.88], "Sc85": [10.07, 4.42, 10.09], "Sc89": [1.75, 8.98, 6.89], "Sc93": [10.1, 9.93, 9.3], "Sc94": [2.36, 0.76, 9.6], "Sc100": [1.73, 5.02, 7.55], "Sc103": [10.11, 7.22, 7.56], "Sc104": [2.78, 6.47, 5.13], "Cl105": [1.16, 2.96, 8.88]}}, {"charge": "0", "unpaired_electrons": 1, "carriers": "some trapped elsewhere in the film", "lowest_of_the_charges_tried_at_fermi_levels": "above 4.63 eV and below 5.05 eV", "formation_energy_in_hse06_ev": 4.48, "formation_energy_in_r2scan_ev": 4.43, "bonds_of_the_added_Cl": "Sc at 2.47, Sc at 2.50, Sc at 2.61, Sc at 2.63 Å", "atoms_with_most_spin": [{"atom": "Sc84", "spin": 0.34, "from_the_added_atom_angstrom": 5.1, "bonds": "O at 1.99, O at 1.99, O at 2.02, O at 2.13, O at 2.34 Å"}, {"atom": "Sc66", "spin": 0.31, "from_the_added_atom_angstrom": 4.9, "bonds": "O at 1.97, O at 2.10, O at 2.13, O at 2.13, O at 2.27 Å"}], "other_minima": [{"uncorrected_energy_over_this_in_hse06_ev": 0.5, "unpaired_electrons": 1}], "unpaired_electrons_tried_in_either_method": [1], "starts": {"HSE06": 3, "r²SCAN": 10}, "largest_force_ev_per_angstrom": 0.012, "relaxed_positions_of_atoms_that_moved_over_0.15_angstrom": {"O3": [10.28, 5.88, 5.91], "O6": [5.92, -0.09, 9.93], "O11": [8.35, 6.33, 7.73], "O12": [3.12, 10.15, 10.67], "O16": [9.86, 0.59, 2.0], "O17": [8.28, 0.88, 7.29], "O18": [9.03, 2.47, 9.75], "O22": [0.68, 8.42, 8.48], "O25": [8.82, 8.9, 7.89], "O32": [3.5, 4.75, 8.55], "O37": [5.46, 8.4, 7.74], "O38": [3.06, -0.71, 8.27], "O41": [3.2, 2.07, 10.99], "O44": [8.49, -0.04, 10.57], "O45": [0.32, 5.74, 8.76], "O46": [0.11, 0.0, 7.73], "O47": [1.89, 4.56, 5.62], "O48": [3.71, 1.82, 8.37], "O51": [6.5, 4.82, 6.59], "O52": [8.68, 3.56, 7.24], "O53": [2.24, 6.83, 7.15], "Sc66": [7.32, 1.08, 9.19], "Sc71": [4.47, 9.43, 9.21], "Sc75": [8.34, 2.01, 5.45], "Sc82": [9.93, 2.02, 7.78], "Sc85": [10.15, 4.38, 10.25], "Sc88": [7.25, 7.78, 8.55], "Sc93": [10.11, 9.85, 9.28], "Sc94": [2.4, 0.73, 9.61], "Sc96": [8.33, 5.19, 5.97], "Sc99": [0.74, 1.24, 4.17], "Sc100": [1.78, 4.95, 7.57], "Sc103": [10.19, 7.14, 7.53], "Sc104": [2.66, 6.52, 5.17], "Cl105": [1.15, 2.91, 8.86]}}, {"charge": "−1", "unpaired_electrons": 0, "carriers": "some trapped elsewhere in the film", "lowest_of_the_charges_tried_at_fermi_levels": "above 5.05 eV", "formation_energy_in_hse06_ev": 9.53, "formation_energy_in_r2scan_ev": 8.57, "correction_included_in_hse06_ev": 0.05, "bonds_of_the_added_Cl": "Sc at 2.48, Sc at 2.49, Sc at 2.63, Sc at 2.63 Å", "trapped_pairs": [{"what": "a pair of electrons", "mainly_on": [{"atom": "Sc84", "share": 0.23, "from_the_added_atom_angstrom": 5.1, "bonds": "O at 1.99, O at 2.00, O at 2.04, O at 2.16, O at 2.38 Å"}, {"atom": "Sc66", "share": 0.21, "from_the_added_atom_angstrom": 5.0, "bonds": "O at 1.97, O at 2.10, O at 2.13, O at 2.19, O at 2.30 Å"}, {"atom": "Sc65", "share": 0.11, "from_the_added_atom_angstrom": 3.8, "bonds": "O at 2.01, O at 2.10, O at 2.15, O at 2.17, O at 2.30, O at 2.32 Å"}]}], "other_minima": [{"uncorrected_energy_over_this_in_hse06_ev": 0.05, "unpaired_electrons": 2}], "unpaired_electrons_tried_in_either_method": [0, 2], "starts": {"HSE06": 2, "r²SCAN": 15}, "largest_force_ev_per_angstrom": 0.037, "relaxed_positions_of_atoms_that_moved_over_0.15_angstrom": {"O3": [10.28, 5.88, 5.89], "O5": [0.58, 0.39, 10.54], "O6": [5.9, -0.1, 9.92], "O7": [10.77, 8.46, 5.94], "O11": [8.39, 6.3, 7.74], "O12": [3.13, 10.13, 10.68], "O16": [9.8, 0.54, 1.93], "O17": [8.3, 0.85, 7.28], "O18": [9.07, 2.49, 9.69], "O22": [0.72, 8.39, 8.45], "O25": [8.87, 8.85, 7.84], "O29": [10.5, 9.02, -0.17], "O32": [3.54, 4.73, 8.57], "O37": [5.48, 8.38, 7.73], "O38": [3.09, -0.73, 8.26], "O41": [3.2, 2.04, 11.0], "O42": [4.56, 3.09, 5.53], "O44": [8.53, -0.17, 10.45], "O45": [0.34, 5.71, 8.74], "O46": [0.14, -0.02, 7.68], "O47": [1.89, 4.55, 5.62], "O48": [3.74, 1.8, 8.38], "O51": [6.48, 4.86, 6.61], "O52": [8.64, 3.52, 7.2], "O53": [2.28, 6.79, 7.15], "Sc65": [9.37, 1.84, 0.46], "Sc66": [7.32, 1.07, 9.23], "Sc71": [4.49, 9.39, 9.22], "Sc75": [8.35, 2.02, 5.46], "Sc77": [4.3, 6.53, 8.09], "Sc79": [0.81, 10.45, 0.84], "Sc82": [9.91, 2.01, 7.79], "Sc85": [10.16, 4.35, 10.24], "Sc88": [7.29, 7.77, 8.55], "Sc93": [10.16, 9.84, 9.24], "Sc94": [2.42, 0.7, 9.62], "Sc96": [8.33, 5.19, 5.97], "Sc99": [0.74, 1.23, 4.19], "Sc100": [1.82, 4.92, 7.57], "Sc103": [10.22, 7.13, 7.51], "Sc104": [2.66, 6.51, 5.17], "Cl105": [1.18, 2.88, 8.84]}}]}